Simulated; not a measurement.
{"formula": "NaFe2Mo3O12", "space_group": "P-1", "property": "orbital make-up of the electronic states", "method": {"name": "r²SCAN+U (U = 2.5 eV on Fe and 2.7 eV on Mo), with Löwdin's projections of the states", "program": "our DFT code", "known_error": "In our tests on eleven compounds of Cr to Ni, VASP's U, which acts on other orbitals than our DFT code's, gave the d states 1 to 9 points more of the valence edge, in one made the lowest empty state another band's, and moved the d states' centre up by up to 0.4 eV and the anion's p down by up to 0.6 in the five where those were compared, while another choice of orbitals often changes a share by 10 to 60% of itself."}, "notes": ["Our DFT code projects the states on free atoms' orbitals, made orthogonal by Löwdin's method, and our own script averages over energy, so counts and shares are approximate.", "A shell's centre is the mean energy of the middle 80% of its filled states, over all its element's atoms, and its marks are the means around their 10% and 90% points. Its count includes its share of the bonds, so a formally empty shell has one too.", "What a shell has below the lowest energy that is counted, as in the 2s bands of N, O and F, is left out, so its count can be short.", "Energies are from the valence-band top, and states are counted down to −12 eV. A shell may have gaps between its marks, so its centre is a mean and needn't be a level. Weight in a distant band can pull a mark far out, and the centre too.", "The U lowers the filled states of the shell that it acts on and raises the empty ones, so these figures depend on its size.", "The shares of the highest filled and the lowest empty state are means over any states that are degenerate with them. Those within 0.3 eV can differ, since a flatter band nearby can outweigh that state.", "The rest of the states lies in shells that aren't named, such as most elements' outer s, or in no orbital, as between the atoms. Most metals' empty p shells aren't projected on, so their neighbours' counts and shares take in part of that weight.", "The remaining notes are on the crystal's structure and ground state.", "In our tests on oxides, the gap in r²SCAN with a U missed measured ones by 0.5 eV on average, and was about as often too wide as too narrow.", "r²SCAN+U can choose the wrong magnetic order, or give one to a crystal that really has none."], "caution": "The crystal's structure or ground state is in some doubt; see the notes after the results.", "values": {"filled_shells": {"Fe 3d": {"electrons_per_atom": 5.8, "centre_eV": -5.51, "lower_mark_eV": -8.7, "upper_mark_eV": -1.2}, "Mo 4d": {"electrons_per_atom": 3.4, "centre_eV": -5.7, "lower_mark_eV": -7.0, "upper_mark_eV": -4.1}, "O 2p": {"electrons_per_atom": 4.8, "centre_eV": -4.19, "lower_mark_eV": -6.6, "upper_mark_eV": -2.4}}, "shares_within_0.3_eV_of_the_valence_band_top_percent": {"Fe 3d": 87, "O 2p": 7, "Mo 4d": 4, "the rest": 1}, "shares_within_0.3_eV_of_the_conduction_band_bottom_percent": {"Fe 3d": 82, "O 2p": 8, "Mo 4d": 8, "the rest": 1}, "shares_of_the_highest_filled_state_percent": {"Fe 3d": 86, "O 2p": 9, "Mo 4d": 3, "the rest": 1}, "shares_of_the_lowest_empty_state_percent": {"Fe 3d": 77, "Mo 4d": 14, "O 2p": 8, "the rest": 1}}, "structure": {"cell": {"a": 6.828, "b": 6.884, "c": 11.704, "alpha": 77.03, "beta": 76.6, "gamma": 88.94}, "sites": [["Na", "2i", 0.1849, 0.11, 0.3705], ["Fe", "2i", 0.3088, 0.7947, 0.9069], ["Fe", "2i", 0.3198, 0.1873, 0.6889], ["Mo", "2i", 0.2041, 0.7052, 0.2422], ["Mo", "2i", 0.2492, 0.255, 0.9998], ["Mo", "2i", 0.3451, 0.7473, 0.6035], ["O", "2i", 0.0074, 0.7504, 0.9289], ["O", "2i", 0.0191, 0.1659, 0.7137], ["O", "2i", 0.1499, 0.842, 0.5385], ["O", "2i", 0.1723, 0.4505, 0.2922], ["O", "2i", 0.2835, 0.7612, 0.0797], ["O", "2i", 0.2768, 0.0962, 0.895], ["O", "2i", 0.3054, 0.4914, 0.66], ["O", "2i", 0.3297, 0.4993, 0.9196], ["O", "2i", 0.3505, 0.8638, 0.7305], ["O", "2i", 0.3871, 0.7959, 0.3035], ["O", "2i", 0.3862, 0.1755, 0.1122], ["O", "2i", 0.4184, 0.2024, 0.5012]], "relaxed_in": "r²SCAN+U (U = 2.5 eV on Fe and 2.7 eV on Mo)", "starting_structure": "a measured one from the Crystallography Open Database"}, "ground_state": {"method": "r²SCAN+U", "program": "our DFT code", "energy_above_hull_meV_per_atom": 9, "magnetic_order": "antiferromagnetic"}, "notes_on_the_results": {"notes": ["The remaining notes are on the crystal's structure and ground state.", "The electrons with a U may settle in several states, and this is the lowest that a search found in this cell."]}, "run_times": {"this_property": ["Our DFT code, r²SCAN+U single point with density of states (72 atoms, 75 k-points, 192-point k-mesh for the density of states, spin-polarised): 13 min on 32 vCPUs (AMD EPYC)."]}}